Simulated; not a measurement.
{"formula": "La8NiSn2", "space_group": "C2/m", "property": "optical response and colour of a metal", "method": {"name": "r²SCAN", "program": "dft", "known_error": "In our tests on 21 metals, its reflectance near 633 nm missed the measured one by 4 percentage points in the median, but by 19 to 28 in copper, TiN and AuAl₂, and in an earlier test by 38 in VN."}, "notes": ["The spectrum is that of independent particles, without local fields or spin–orbit coupling. The free electrons' damping isn't calculated, but taken as 0.1 eV. The transitions between bands are smeared by 0.1 eV, and their lifetimes, which would smooth peaks and dips, are left out.", "A reflectance is a flat surface's at normal incidence, and the colour is that of its mirror reflection in daylight. They and ε are means over polarisations. The film is free-standing and has that mean ε, and the sunlight is AM1.5G. The sphere is far smaller than the wavelength, and a value for a range is a mean over photon energy.", "r²SCAN misplaces the f levels of La, so the transitions from or to them are unreliable.", "The lowest plasmon is taken as the first energy at which ε₁ rises through zero with an ε₂ under 2, or under 5 if that zero is sharp. The strongest peak of energy loss can lie far higher. Over 8 eV ε₁ often grazes zero, so the plasmon can be many eV wide, and another zero could have counted. Its energy hasn't been tested against measurement."], "values": {"unscreened_plasma_energy_of_free_electrons_eV": 1.97, "least_unscreened_plasma_energy_over_polarisations_eV": 1.53, "polarisation_of_plasmon_and_onset": "in the direction in which the crystal conducts best", "lowest_plasmon_eV": 11.37, "interband_onset_eV": null, "reflectance_percent": {"450 nm": 54, "550 nm": 56, "633 nm": 57, "650 nm": 57}, "permittivity_at_633_nm": {"ε1": -2.0, "ε2": 21}, "interband_ε2": {"0.5 eV": 79, "0.75 eV": 54, "1 eV": 39, "1.25 eV": 33, "1.5 eV": 26, "2 eV": 21, "3 eV": 14, "5 eV": 5.5}, "plasmonic_quality_−ε1/ε2_at_633_nm": 0.09, "colour_CIELAB": {"L*": 80, "a*": 1, "b*": 2, "C*": 2}, "sunlight_absorbed_by_an_opaque_piece_percent": 40, "daylight_through_a_10_nm_film_percent": 23, "width_of_hyperbolic_range_eV": 0.0, "absorption_of_a_small_sphere_in_water_um2_per_um3": {"400 to 700 nm": 15, "700 to 1350 nm": 4.9}, "mean_interband_ε2_from_800_to_2500_nm": 43}, "structure": {"cell": {"a": 19.137, "b": 5.546, "c": 6.842, "beta": 108.97}, "sites": [["La", "4i", 0.0853, 0, 0.7647], ["La", "4i", 0.1473, 0, 0.3439], ["La", "4i", 0.2796, 0, 0.8363], ["La", "4i", 0.4961, 0, 0.7777], ["Ni", "2a", 0, 0, 0], ["Sn", "4i", 0.3327, 0, 0.3616]], "relaxed_in": "r²SCAN", "starting_structure": "a calculated one from the Alexandria database"}, "ground_state": {"method": "r²SCAN", "program": "dft", "energy_above_hull_meV_per_atom": 34, "magnetic_order": "none"}, "notes_on_the_results": {"notes": ["The free electrons' plasma energy is 1.97 eV (2.3 at 35° from a, 2.0 at 54° from c and 1.5 along b). The plasmon is given for light polarised in the direction in which the crystal conducts best. With the transitions between bands, the lowest plasmon lies at 11.37 eV, where that polarisation's ε₁ rises through zero and ε₂, with the free electrons' part, is 0.63.", "For light polarised in the direction in which the crystal conducts best, the ε₂ of the transitions between bands is already over 1 at 0.3 eV, the lowest energy that is looked at, so no onset is given. A clear window, in which it stays under 1 just above the plasmon, is looked for only where the plasmon lies under 5 eV.", "At 633 nm, by axis, ε is −3.4 + 23i along a, −2.7 + 19i perpendicular to the ab plane and 0.13 + 22i along b. Depending on the polarisation, the reflectance runs from 55 to 59%, a contrast of 3 points by the unrounded values.", "The absorption of a small sphere of it in water has no strong, clear peak between 0.5 and 5 eV, but rises to 96 μm² per μm³ by 5 eV. The sphere's plasmon needs ε₁ near −3.5 and a small ε₂.", "From 0.3 eV, the lowest energy that is looked at, to 1.55 eV, ε₁ is negative for one polarisation and positive for another, and that is the widest of several such stretches. But to count as hyperbolic it has to be larger in size than ε₂ in both, and no such range is 0.05 eV wide. Within that stretch it comes nearest at 0.65 eV, where ε is −18 + 80i along c and 13 + 59i along b."]}, "run_times": {"this_property": ["r²SCAN single point with independent-particle optics (11 atoms, 200 k-points, 100-point k-mesh for the optics, 262 bands, k·p interpolation between the k-points): 2.0 min on 16 vCPUs (AMD EPYC)."]}}